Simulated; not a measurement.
{"series": "Core levels after adsorption of the compounds MH3 on amorphous Al₂O₃ with 7.2 OH per nm²", "what_changes": "the central atom M", "about": "These values are gathered from the members' own records, and the series may have further members that aren't given here. A pair of members is compared in the methods that have both. The methods disagree on it if two put it in opposite orders, each by more than any stated margin, and it's otherwise too close to tell if one is within that margin. Signs are counted likewise. A percentage is null where the mean size is within the margin. Agreement between methods doesn't show that they're right.", "quantities": [{"quantity": "shift of the named atom's line from the free molecule's, in eV", "methods_and_checks": ["Plane-wave PAW DFT in VASP 6.6.1, as the difference of total energies with and without a core hole, corrected on a surface for the hole's periodic images. Each functional takes the same structure, which r²SCAN+rVV10 in our DFT code relaxed, mostly from a learned potential's proposal. Each element's binding energies are tied to one measured line, so the functionals' agreement on their size shows little, and it's their changes between members that test them. The runs have a frozen core, and on our test molecules r²SCAN's 2p shifts of Al, Si, P and S were on average 6 to 7% larger than all-electron PySCF's, by up to 0.6 eV, and some metals' were off by as large a share or more. A small shift whose initial- and final-state parts nearly cancel can be off by a larger one. A member with unlike atoms of an element gives the sort that its note names. Unless the quantity names an element, that atom can be of another element from one member to the next, as the one that binds comes first. Outside metals each face has its own zero, its vacuum level, so a change of binding energy between faces includes that of their potentials, and spectra wouldn't show it as it stands. Members can differ in their site and coverage, and their own records have the known errors."], "members": [{"member": "BH3", "note": "1s of B in BH3, bonded to 3 H, and to O of the surface; counted from free BH3's B bonded to 3 H; its sort is unchecked against measurements", "r²SCAN": -3.95, "HSE06": -3.97, "PBEsol": -4.17}, {"member": "PH3", "note": "2p3/2 of P in PH3, bonded to 3 H, and to Al of the surface; counted from free PH3's P bonded to 3 H; its sort is unchecked against measurements", "r²SCAN": 0.09, "HSE06": 0.14, "PBEsol": -0.02}], "agreement": {"margin": 0.1, "all methods": {"on_each_member's_sign": {"agree": 1, "disagree": 0, "too_close_to_tell": 1}, "on_each_pair's_order": {"agree": 1, "disagree": 0}}, "HSE06 against r²SCAN": {"on_each_member's_sign": {"agree": 1, "disagree": 0, "too_close_to_tell": 1}, "on_each_pair's_order": {"agree": 1, "disagree": 0}, "mean_difference": 0.015, "mean_absolute_difference_as_percent_of_the_mean_size": 1.7, "mean_absolute_difference_in_changes_between_members_as_percent_of_their_mean_size": 1.7}, "PBEsol against r²SCAN": {"on_each_member's_sign": {"agree": 1, "disagree": 0, "too_close_to_tell": 1}, "on_each_pair's_order": {"agree": 1, "disagree": 0}, "mean_difference": -0.165, "mean_absolute_difference_as_percent_of_the_mean_size": 8.2, "mean_absolute_difference_in_changes_between_members_as_percent_of_their_mean_size": 2.7}}}, {"quantity": "shift from the substrate's own line, of a surface atom that the species has changed, in eV", "methods_and_checks": ["Plane-wave PAW DFT in VASP 6.6.1, as the difference of total energies with and without a core hole, corrected on a surface for the hole's periodic images. Each functional takes the same structure, which r²SCAN+rVV10 in our DFT code relaxed, mostly from a learned potential's proposal. Each element's binding energies are tied to one measured line, so the functionals' agreement on their size shows little, and it's their changes between members that test them. The runs have a frozen core, and on our test molecules r²SCAN's 2p shifts of Al, Si, P and S were on average 6 to 7% larger than all-electron PySCF's, by up to 0.6 eV, and some metals' were off by as large a share or more. A small shift whose initial- and final-state parts nearly cancel can be off by a larger one. A member with unlike atoms of an element gives the sort that its note names. Unless the quantity names an element, that atom can be of another element from one member to the next, as the one that binds comes first. Outside metals each face has its own zero, its vacuum level, so a change of binding energy between faces includes that of their potentials, and spectra wouldn't show it as it stands. Members can differ in their site and coverage, and their own records have the known errors."], "members": [{"member": "BH3", "note": "1s of surface O bonded to H and Al, and to B of the species; its sort is unchecked against measurements", "r²SCAN": 2.2, "HSE06": 2.21, "PBEsol": 2.18}, {"member": "PH3", "note": "2p3/2 of surface Al bonded to 5 O, and to P of the species; its sort is unchecked against measurements", "r²SCAN": 0.64, "HSE06": 0.66, "PBEsol": 0.63}], "agreement": {"margin": 0.1, "all methods": {"on_each_member's_sign": {"agree": 2, "disagree": 0}, "on_each_pair's_order": {"agree": 1, "disagree": 0}}, "HSE06 against r²SCAN": {"on_each_member's_sign": {"agree": 2, "disagree": 0}, "on_each_pair's_order": {"agree": 1, "disagree": 0}, "mean_difference": 0.015, "mean_absolute_difference_as_percent_of_the_mean_size": 1.1, "mean_absolute_difference_in_changes_between_members_as_percent_of_their_mean_size": 0.6}, "PBEsol against r²SCAN": {"on_each_member's_sign": {"agree": 2, "disagree": 0}, "on_each_pair's_order": {"agree": 1, "disagree": 0}, "mean_difference": -0.015, "mean_absolute_difference_as_percent_of_the_mean_size": 1.1, "mean_absolute_difference_in_changes_between_members_as_percent_of_their_mean_size": 0.6}}}]}